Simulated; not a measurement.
{"material": "amorphous Al₈₅Sc₁₅ oxynitride with 13% N", "nominal_atomic_percent": {"Al": 35.29, "N": 7.6, "O": 50.88, "Sc": 6.23}, "how_its_cells_were_made": "The learned potential PET-MAD-S 1.6 cooled 6 melts of about 100 atoms (starting temperature 3000 to 3400 K) at 66 to 74 K/ps, with its pressure corrected to DFT's, to 45% of their starting temperature, and then to 300 K in a few ps. VASP, in r²SCAN+rVV10 without spin, then relaxed each glass's atoms and volume at 0 K. Springs kept the hot anions from pairing. So fast a quench leaves more disorder than a real glass has, and the composition may really crystallise or unmix.", "cell": "Number 1 of 6. One cell's values scatter about the glass's.", "atoms_in_the_cell": {"Al": 36, "N": 8, "O": 51, "Sc": 6}, "structure": {"method": "A learned potential's quench, last relaxed in r²SCAN+rVV10 by our DFT code.", "cubic_cell_side_angstrom": 10.428, "positions_angstrom": {"Al": [[4.2, 8.49, 3.26], [8.05, 4.25, 6.85], [4.99, 3.35, 7.64], [4.34, 0.86, 9.45], [6.51, 0.91, 8.01], [5.68, 6.91, 0.68], [8.23, 0.51, 5.26], [1.44, 4.65, 3.93], [2.78, 0.19, 1.72], [10.06, 2.41, 5.75], [2.77, 3.22, 1.83], [3.5, 2.07, 4.86], [1.75, 7.4, 4.6], [10.24, 0.53, 1.93], [1.4, 10.41, 9.38], [1.54, 0.09, 4.97], [7.95, 5.25, 9.71], [6.55, 2.38, 5.3], [1.81, 5.54, 7.13], [6.19, 8.74, 9.4], [10.03, 3.68, 1.19], [2.26, 2.2, 7.44], [8.93, 7.98, 4.59], [6.65, 6.03, 4.62], [8.76, 3.95, 4.02], [6.97, 4.36, 1.8], [9.51, 0.91, 8.08], [4.44, 6.87, 6.03], [0.05, 3.43, 8.75], [3.21, 7.41, 9.08], [2.77, 4.44, 9.5], [3.2, 6.17, 1.72], [7.66, 7.22, 7.22], [5.24, 3.65, 10.28], [4.63, 4.31, 3.79], [0.62, 6.23, 10.0]], "N": [[5.58, 2.19, 8.98], [2.57, 6.12, 10.31], [6.16, 2.82, 1.26], [6.42, 5.28, 0.29], [8.26, 2.27, 4.65], [9.36, 3.1, 7.32], [4.66, 7.19, 2.1], [1.79, 3.91, 7.98]], "O": [[5.44, 9.74, 3.24], [0.05, 7.66, 3.86], [7.99, 0.78, 8.92], [0.01, 3.77, 4.58], [1.14, 3.8, 2.22], [6.71, 0.83, 6.25], [4.46, 4.54, 8.8], [3.22, 0.38, 4.83], [1.31, 1.69, 5.98], [9.57, 0.53, 6.36], [8.68, 3.65, 10.03], [10.19, 9.7, 8.77], [1.32, 8.89, 5.69], [6.23, 7.19, 6.18], [2.79, 0.97, 8.65], [1.94, 6.32, 3.0], [4.2, 0.25, 0.65], [3.35, 3.15, 0.15], [0.6, 0.27, 3.46], [1.51, 5.83, 5.44], [3.56, 7.78, 4.79], [3.29, 6.64, 7.38], [3.84, 2.51, 6.61], [1.28, 0.17, 0.78], [8.31, 9.6, 4.23], [0.56, 4.38, 10.22], [9.37, 9.42, 1.62], [5.43, 10.08, 8.63], [4.9, 5.45, 5.11], [8.1, 5.09, 5.27], [0.45, 1.65, 8.93], [2.91, 3.68, 4.31], [2.64, 9.09, 2.58], [9.56, 1.96, 1.3], [6.95, 8.25, 0.56], [4.91, 7.58, 9.57], [5.18, 2.49, 4.2], [3.88, 4.56, 2.18], [2.18, 8.84, 8.81], [0.7, 6.5, 8.16], [7.64, 8.34, 8.54], [8.75, 4.37, 2.29], [9.09, 7.74, 6.34], [6.42, 3.53, 6.62], [7.1, 0.39, 1.51], [9.18, 6.4, 10.13], [7.76, 5.58, 7.96], [6.38, 4.71, 3.39], [0.52, 7.82, 0.36], [3.22, 1.69, 2.52], [7.57, 7.25, 3.7]], "Sc": [[9.05, 8.43, 10.24], [0.73, 8.42, 2.16], [0.48, 8.36, 7.4], [5.4, 1.18, 2.25], [7.19, 9.1, 2.52], [7.7, 1.84, 0.29]]}}, "density": {"method": "The volume that VASP's r²SCAN+rVV10 gave after the learned potential's quench.", "known_error": "It was 4% from the measured density (root mean square) in 45 oxide glasses and dense films.", "g_per_cm3": 3.18}, "thermal_conductivity": {"method": "Calculated by the harmonic theory of Allen and Feldman, in r²SCAN+rVV10 without spin, by our plane-wave PAW DFT code. That relaxed the cell's atoms again at its volume, to 0.003 eV/Å, and found its force constants by perturbation theory, at 500 eV and Γ. They were interpolated to 4×4×4 wavevectors, with the long-ranged forces of the Born charges. A mode's diffusivity sums its couplings to the others by the heat flux, and we gave that sum's delta function a Gaussian's standard deviation of 1.5 meV, which is four spacings of the lower half of the modes. The modes have Bose–Einstein statistics, and the structure is frozen at every temperature. Anharmonicity, the long free paths of sound waves, any electrons' heat and a film's interfaces are left out.", "known_error": "It usually reads low, and it failed its check on films. For about 55 bulk oxide glasses at room temperature, it gave a median 0.8 of the measured value, and 0.65 to 1.1 for eight in ten. About a quarter of those were measured as diffusivities, which we multiplied by our own heat capacities. For 19 oxide and nitride films the median was 0.8 too, but that range was 0.5 to 1.6, and it predicted the changes between one laboratory's films no better than assuming none. In–Zn and In–Ga–Zn oxides read 0.45 to 0.75, and no oxide of Hf or Zr could be checked. Other temperatures are nearly unchecked, and the cold values can be much lower still, as Si₃N₄'s was at 100 K.", "at_300_k_w_per_m_k": 1.42, "along_x_y_and_z_at_300_k_w_per_m_k": [1.53, 1.28, 1.45], "by_temperature_w_per_m_k": {"100 K": 0.545, "150 K": 0.866, "200 K": 1.11, "250 K": 1.29, "300 K": 1.42, "400 K": 1.59, "500 K": 1.69, "600 K": 1.74}}, "dielectric_response": {"method": "Perturbation theory in r²SCAN+rVV10 by our DFT code, on a shifted 2×2×2 mesh, with the ions' part from the harmonic modes at Γ. One soft mode can dominate that part in a cell.", "known_error": "These weren't themselves checked against measurements. In 356 oxide cells both constants were a median 2% above those of a method in VASP, whose static constant erred by about 25% against measured oxides. That one was 1.6 to 1.8 times too high for five of nine films with much La or Zr, and only 0.4 to 0.6 of the four highest measured constants, those of Nb₂O₅, SrTa₂O₆, LaLuO₃ and a bismuth borate.", "electronic_dielectric_constant": 3.19, "static_dielectric_constant": 11.0, "mean_born_charges_e": {"Al": 2.72, "N": -2.25, "O": -1.97, "Sc": 3.43}}, "run_times": ["r²SCAN+rVV10 relaxation, perturbation theory with a field and Allen–Feldman sums in our DFT code (101 atoms): 407 s on 16 vCPUs (AMD EPYC)."]}